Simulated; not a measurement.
{"formula": "Zn3InGaO6", "space_group": "R3m", "property": "second-order optical susceptibility", "method": {"name": "r²SCAN perturbation theory to third order, for the electrons at low frequency with the ions held", "program": "The DFT code, with our own scripts for the figures over directions", "known_error": "In our tests on 17 crystals with gaps over 1.5 eV in r²SCAN, a main entry was typically 15% from the one measured with infrared light and at worst 3 times it, in NaNO₂, and small entries were far rougher."}, "notes": ["The response has local fields but no excitons, and keeps r²SCAN's own gap, which is about 1.6 eV on its k-mesh, though a mesh can miss the band edges.", "d is half of χ⁽²⁾, in Voigt's notation with x along a and z along c. Symmetry, and Kleinman's at low frequency, gives the entries that aren't listed, and all change sign in the inverted crystal.", "A powder's d is Kurtz and Perry's root mean square over orientations, which ignores phase matching. The largest d is a size, without its sign.", "Miller's ratio is the powder's d over the cube of the mean linear susceptibility.", "r²SCAN can make the gap of an oxide of Zn far too narrow and the electrons' response too large, as in our tests it made ZnO's d₃₃ three times what Zu et al. (arXiv:2304.14532) measured.", "The remaining notes are on the crystal's structure and ground state.", "The gap of an oxide of Zn, Cd, In or tetravalent Sn in r²SCAN is often half the real one."], "values": {"powder_d_pm_per_V": 1.45, "largest_d_with_pump_and_harmonic_polarised_alike_pm_per_V": 3.49, "light_polarised_for_that_d": "along c", "d_pm_per_V": {"d33": -3.49, "d31": 0.65, "d22": -0.3}, "refractive_indices_for_light_polarised": {"across c": 2.03, "along c": 2.027}, "miller_ratio_pm_per_V": 0.048}, "structure": {"cell": {"a": 3.288, "c": 41.393}, "sites": [["Zn", "3a", 0, 0, 0], ["Zn", "3a", 0, 0, 0.1243], ["Zn", "3a", 0, 0, 0.5197], ["In", "3a", 0, 0, 0.2599], ["Ga", "3a", 0, 0, 0.3955], ["O", "3a", 0, 0, 0.0624], ["O", "3a", 0, 0, 0.1719], ["O", "3a", 0, 0, 0.3481], ["O", "3a", 0, 0, 0.4431], ["O", "3a", 0, 0, 0.5671], ["O", "3a", 0, 0, 0.9528]], "relaxed_in": "r²SCAN", "starting_structure": "a calculated one from the Materials Project"}, "ground_state": {"method": "r²SCAN", "program": "dft", "energy_above_hull_meV_per_atom": 14, "magnetic_order": "none"}, "run_times": {"this_property": ["r²SCAN DFPT Raman tensors and χ⁽²⁾ with their ground state (11 atoms, 100 k-points, 675-point k-mesh for the density and further k-points of its own for the field's response): 3.9 min on 16 vCPUs (AMD EPYC)."]}}